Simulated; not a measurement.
{"material": "amorphous Y₀.₈Al₀.₂O₁.₅ on 4H-SiC", "family": "amorphous insulators on GaN and silicon carbide", "design": {"channel": "4H-SiC", "host": "Y", "guest": "Al", "share": 0.2, "nitrogen": 0}, "what": "one periodic stack of amorphous Y₀.₈Al₀.₂O₁.₅ and 4H-SiC(0001), with two interfaces", "formula": "Al8Y32C120H24O72Si120", "method": "Quenched from the melt with the learned potential PET-MAD, and partly relaxed in r²SCAN with the channel's inner planes held. The barriers use this stack's line-up, HSE06 edges for the channel, and dielectric-dependent PBE0 edges for the vibrating glass. The channel is two mirrored halves, whose backs are capped with hydrogen and face each other across a gap.", "check_against_measurements": {"summary": "Barriers for holes were compared with 18 photoemission values from three groups, mostly of simple oxides on GaN. A change of insulator within one group's values was 0.63 eV off, against 1.03 eV for predicting no change, but among the metal oxides alone it was hardly better than predicting no change. Barriers for electrons failed the same check (1.6 eV off, no better than no change), and oxynitrides, the interface's own dipole and the other properties are unchecked.", "properties": {"barrier for holes": {"bar": "missed, with an error in a change of 0.63 eV, where 0.5 was allowed and predicting no change gives 1.03", "least_change_taken_as_resolved": "0.65 eV"}}, "failed": {"barrier for electrons": "an error in a change of 1.63 eV, against a bar of 0.50 and 1.60 for predicting no change"}}, "known_limit": "Against 12 measured cases on GaN and SiC, ten of this method's conduction edges were within about 0.8 eV, as often high as low. MgO's was about 3 eV too low, and that of an oxide of Al and Ti 1.5 eV too high. So a change in the barrier for electrons between insulators was no better than predicting none.", "caveats": ["By our own rule, a cell is partly crystallised if its cations' strongest Bragg peak is over half a perfect crystal's. Glassy ones have 0.15 to 0.4 of it, and some lie between.", "The hybrid's gaps of these glasses can miss those of real films by about 2 eV either way. Silica's is 9.9 eV against a measured 8.9 (Afanas'ev and Stesmans, 2000), and MgO's barriers on GaN are 2.3 eV for holes and 0.1 for electrons, against a measured 1.2 and 2.8 (Supardan and colleagues, 2019)."], "quench_ps": 13.8, "partly_crystallised": false, "strongest_bragg_peak_of_the_cations": 0.434, "barriers_ev": {"electrons": 0.21, "holes": 2.748}, "r2scan_gap_at_one_k_point_ev": 2.599, "largest_force_left_ev_angstrom": 0.057, "structure_from_learned_potential": {"lattice_angstrom": [[9.228, 5.328, 0.0], [-9.228, 5.328, 0.0], [0.0, 0.0, 45.028]], "sites_fractional": [["Si", 0.0016, 0.4999, 0.6076], ["Si", 0.17, 0.83, 0.6082], ["Si", 0.0032, 0.0007, 0.6078], ["Si", 0.17, 0.34, 0.6087], ["Si", 0.3446, 0.6741, 0.6074], ["Si", 0.33, 0.1708, 0.6085], ["Si", 0.501, 0.5016, 0.6095], ["Si", 0.6679, 0.8361, 0.6092], ["Si", 0.5023, 0.0035, 0.61], ["Si", 0.6638, 0.3316, 0.6089], ["Si", 0.8364, 0.6677, 0.6092], ["Si", 0.8352, 0.1746, 0.6094], ["C", 0.1713, 0.6659, 0.5941], ["C", 0.3348, 0.0033, 0.596], ["C", 0.1661, 0.1702, 0.5943], ["C", 0.3371, 0.5038, 0.5944], ["C", 0.5062, 0.8409, 0.5941], ["C", 0.4991, 0.3343, 0.5949], ["C", 0.6693, 0.6696, 0.5956], ["C", 0.8351, 0.0033, 0.5959], ["C", 0.6666, 0.1679, 0.5948], ["C", 0.8328, 0.4997, 0.5951], ["C", 0.0031, 0.8332, 0.5946], ["C", 0.0023, 0.3351, 0.5942], ["Si", 0.1674, 0.6662, 0.5525], ["Si", 0.3339, 0.0008, 0.5532], ["Si", 0.1666, 0.1674, 0.5525], ["Si", 0.3339, 0.5005, 0.5527], ["Si", 0.5014, 0.8351, 0.5525], ["Si", 0.4998, 0.3335, 0.5529], ["Si", 0.667, 0.6673, 0.5532], ["Si", 0.8332, 0.0005, 0.5532], ["Si", 0.6664, 0.1665, 0.5529], ["Si", 0.8328, 0.4998, 0.5529], ["Si", 0.0003, 0.833, 0.5527], ["Si", 0.0003, 0.3334, 0.5526], ["C", 0.1667, 0.5, 0.5388], ["C", 0.3333, 0.8333, 0.5388], ["C", 0.1667, 1.0, 0.5388], ["C", 0.3333, 0.3333, 0.5388], ["C", 0.5, 0.6667, 0.5388], ["C", 0.5, 0.1667, 0.5388], ["C", 0.6667, 0.5, 0.5388], ["C", 0.8333, 0.8333, 0.5388], ["C", 0.6667, 1.0, 0.5388], ["C", 0.8333, 0.3333, 0.5388], ["C", 0.0, 0.6667, 0.5388], ["C", 0.0, 0.1667, 0.5388], ["Si", 0.1667, 0.5, 0.4968], ["Si", 0.3333, 0.8333, 0.4968], ["Si", 0.1667, 1.0, 0.4968], ["Si", 0.3333, 0.3333, 0.4968], ["Si", 0.5, 0.6667, 0.4968], ["Si", 0.5, 0.1667, 0.4968], ["Si", 0.6667, 0.5, 0.4968], ["Si", 0.8333, 0.8333, 0.4968], ["Si", 0.6667, 1.0, 0.4968], ["Si", 0.8333, 0.3333, 0.4968], ["Si", 0.0, 0.6667, 0.4968], ["Si", 0.0, 0.1667, 0.4968], ["C", 0.1667, 0.6667, 0.4828], ["C", 0.3333, 0.0, 0.4828], ["C", 0.1667, 0.1667, 0.4828], ["C", 0.3333, 0.5, 0.4828], ["C", 0.5, 0.8333, 0.4828], ["C", 0.5, 0.3333, 0.4828], ["C", 0.6667, 0.6667, 0.4828], ["C", 0.8333, 0.0, 0.4828], ["C", 0.6667, 0.1667, 0.4828], ["C", 0.8333, 0.5, 0.4828], ["C", 0.0, 0.8333, 0.4828], ["C", 0.0, 0.3333, 0.4828], ["Si", 0.1667, 0.6667, 0.4408], ["Si", 0.3333, 0.0, 0.4408], ["Si", 0.1667, 0.1667, 0.4408], ["Si", 0.3333, 0.5, 0.4408], ["Si", 0.5, 0.8333, 0.4408], ["Si", 0.5, 0.3333, 0.4408], ["Si", 0.6667, 0.6667, 0.4408], ["Si", 0.8333, 0.0, 0.4408], ["Si", 0.6667, 0.1667, 0.4408], ["Si", 0.8333, 0.5, 0.4408], ["Si", 0.0, 0.8333, 0.4408], ["Si", 0.0, 0.3333, 0.4408], ["C", 1.0, 0.5, 0.427], ["C", 0.1667, 0.8333, 0.427], ["C", 0.0, 0.0, 0.427], ["C", 0.1667, 0.3333, 0.427], ["C", 0.3333, 0.6667, 0.427], ["C", 0.3333, 0.1667, 0.427], ["C", 0.5, 0.5, 0.427], ["C", 0.6667, 0.8333, 0.427], ["C", 0.5, 1.0, 0.427], ["C", 0.6667, 0.3333, 0.427], ["C", 0.8333, 0.6667, 0.427], ["C", 0.8333, 0.1667, 0.427], ["Si", 1.0, 0.5, 0.3849], ["Si", 0.1667, 0.8333, 0.3849], ["Si", 0.0, 0.0, 0.3849], ["Si", 0.1667, 0.3333, 0.3849], ["Si", 0.3333, 0.6667, 0.3849], ["Si", 0.3333, 0.1667, 0.3849], ["Si", 0.5, 0.5, 0.3849], ["Si", 0.6667, 0.8333, 0.3849], ["Si", 0.5, 1.0, 0.3849], ["Si", 0.6667, 0.3333, 0.3849], ["Si", 0.8333, 0.6667, 0.3849], ["Si", 0.8333, 0.1667, 0.3849], ["C", 0.1667, 0.6667, 0.3709], ["C", 0.3333, 0.0, 0.3709], ["C", 0.1667, 0.1667, 0.3709], ["C", 0.3333, 0.5, 0.3709], ["C", 0.5, 0.8333, 0.3709], ["C", 0.5, 0.3333, 0.3709], ["C", 0.6667, 0.6667, 0.3709], ["C", 0.8333, 0.0, 0.3709], ["C", 0.6667, 0.1667, 0.3709], ["C", 0.8333, 0.5, 0.3709], ["C", 0.0, 0.8333, 0.3709], ["C", 0.0, 0.3333, 0.3709], ["H", 0.1667, 0.6667, 0.3472], ["H", 0.3333, 0.0, 0.3472], ["H", 0.1667, 0.1667, 0.3472], ["H", 0.3333, 0.5, 0.3472], ["H", 0.5, 0.8333, 0.3472], ["H", 0.5, 0.3333, 0.3472], ["H", 0.6667, 0.6667, 0.3472], ["H", 0.8333, 0.0, 0.3472], ["H", 0.6667, 0.1667, 0.3472], ["H", 0.8333, 0.5, 0.3472], ["H", 0.0, 0.8333, 0.3472], ["H", 0.0, 0.3333, 0.3472], ["Si", 0.9958, 0.5025, 0.9989], ["Si", 0.1633, 0.836, 0.9995], ["Si", 0.0012, 0.0034, 0.002], ["Si", 0.1656, 0.338, 0.9987], ["Si", 0.3293, 0.6685, 0.998], ["Si", 0.3329, 0.1682, 0.9991], ["Si", 0.4967, 0.504, 1.0], ["Si", 0.6615, 0.8327, 0.0007], ["Si", 0.5028, 0.0054, 0.9989], ["Si", 0.6679, 0.3377, 0.0005], ["Si", 0.829, 0.6716, 0.9995], ["Si", 0.8342, 0.1652, 0.9997], ["C", 0.164, 0.6682, 0.0128], ["C", 0.333, 0.0022, 0.013], ["C", 0.1689, 0.1724, 0.0137], ["C", 0.3305, 0.5034, 0.0133], ["C", 0.4959, 0.8349, 0.0131], ["C", 0.4986, 0.3356, 0.0131], ["C", 0.6628, 0.6677, 0.0143], ["C", 0.8308, 0.9989, 0.0144], ["C", 0.6688, 0.1701, 0.0136], ["C", 0.8322, 0.5049, 0.0137], ["C", 0.9981, 0.8347, 0.0143], ["C", 0.9985, 0.3357, 0.013], ["Si", 0.1664, 0.6668, 0.0553], ["Si", 0.3333, 0.0004, 0.0554], ["Si", 0.1677, 0.1682, 0.0558], ["Si", 0.3326, 0.5007, 0.0555], ["Si", 0.4987, 0.8333, 0.0555], ["Si", 0.4995, 0.3336, 0.0556], ["Si", 0.6661, 0.6667, 0.056], ["Si", 0.8326, 0.9997, 0.0561], ["Si", 0.6671, 0.1671, 0.0557], ["Si", 0.8335, 0.501, 0.0557], ["Si", 0.9997, 0.8331, 0.056], ["Si", 0.9999, 0.3339, 0.0554], ["C", 0.1667, 0.5, 0.0698], ["C", 0.3333, 0.8333, 0.0698], ["C", 0.1667, 1.0, 0.0698], ["C", 0.3333, 0.3333, 0.0698], ["C", 0.5, 0.6667, 0.0698], ["C", 0.5, 0.1667, 0.0698], ["C", 0.6667, 0.5, 0.0698], ["C", 0.8333, 0.8333, 0.0698], ["C", 0.6667, 1.0, 0.0698], ["C", 0.8333, 0.3333, 0.0698], ["C", 0.0, 0.6667, 0.0698], ["C", 0.0, 0.1667, 0.0698], ["Si", 0.1667, 0.5, 0.1118], ["Si", 0.3333, 0.8333, 0.1118], ["Si", 0.1667, 1.0, 0.1118], ["Si", 0.3333, 0.3333, 0.1118], ["Si", 0.5, 0.6667, 0.1118], ["Si", 0.5, 0.1667, 0.1118], ["Si", 0.6667, 0.5, 0.1118], ["Si", 0.8333, 0.8333, 0.1118], ["Si", 0.6667, 1.0, 0.1118], ["Si", 0.8333, 0.3333, 0.1118], ["Si", 0.0, 0.6667, 0.1118], ["Si", 0.0, 0.1667, 0.1118], ["C", 0.1667, 0.6667, 0.1258], ["C", 0.3333, 0.0, 0.1258], ["C", 0.1667, 0.1667, 0.1258], ["C", 0.3333, 0.5, 0.1258], ["C", 0.5, 0.8333, 0.1258], ["C", 0.5, 0.3333, 0.1258], ["C", 0.6667, 0.6667, 0.1258], ["C", 0.8333, 0.0, 0.1258], ["C", 0.6667, 0.1667, 0.1258], ["C", 0.8333, 0.5, 0.1258], ["C", 0.0, 0.8333, 0.1258], ["C", 0.0, 0.3333, 0.1258], ["Si", 0.1667, 0.6667, 0.1678], ["Si", 0.3333, 0.0, 0.1678], ["Si", 0.1667, 0.1667, 0.1678], ["Si", 0.3333, 0.5, 0.1678], ["Si", 0.5, 0.8333, 0.1678], ["Si", 0.5, 0.3333, 0.1678], ["Si", 0.6667, 0.6667, 0.1678], ["Si", 0.8333, 0.0, 0.1678], ["Si", 0.6667, 0.1667, 0.1678], ["Si", 0.8333, 0.5, 0.1678], ["Si", 0.0, 0.8333, 0.1678], ["Si", 0.0, 0.3333, 0.1678], ["C", 1.0, 0.5, 0.1816], ["C", 0.1667, 0.8333, 0.1816], ["C", 0.0, 0.0, 0.1816], ["C", 0.1667, 0.3333, 0.1816], ["C", 0.3333, 0.6667, 0.1816], ["C", 0.3333, 0.1667, 0.1816], ["C", 0.5, 0.5, 0.1816], ["C", 0.6667, 0.8333, 0.1816], ["C", 0.5, 1.0, 0.1816], ["C", 0.6667, 0.3333, 0.1816], ["C", 0.8333, 0.6667, 0.1816], ["C", 0.8333, 0.1667, 0.1816], ["Si", 1.0, 0.5, 0.2237], ["Si", 0.1667, 0.8333, 0.2237], ["Si", 0.0, 0.0, 0.2237], ["Si", 0.1667, 0.3333, 0.2237], ["Si", 0.3333, 0.6667, 0.2237], ["Si", 0.3333, 0.1667, 0.2237], ["Si", 0.5, 0.5, 0.2237], ["Si", 0.6667, 0.8333, 0.2237], ["Si", 0.5, 1.0, 0.2237], ["Si", 0.6667, 0.3333, 0.2237], ["Si", 0.8333, 0.6667, 0.2237], ["Si", 0.8333, 0.1667, 0.2237], ["C", 0.1667, 0.6667, 0.2377], ["C", 0.3333, 0.0, 0.2377], ["C", 0.1667, 0.1667, 0.2377], ["C", 0.3333, 0.5, 0.2377], ["C", 0.5, 0.8333, 0.2377], ["C", 0.5, 0.3333, 0.2377], ["C", 0.6667, 0.6667, 0.2377], ["C", 0.8333, 0.0, 0.2377], ["C", 0.6667, 0.1667, 0.2377], ["C", 0.8333, 0.5, 0.2377], ["C", 0.0, 0.8333, 0.2377], ["C", 0.0, 0.3333, 0.2377], ["H", 0.1667, 0.6667, 0.2614], ["H", 0.3333, 0.0, 0.2614], ["H", 0.1667, 0.1667, 0.2614], ["H", 0.3333, 0.5, 0.2614], ["H", 0.5, 0.8333, 0.2614], ["H", 0.5, 0.3333, 0.2614], ["H", 0.6667, 0.6667, 0.2614], ["H", 0.8333, 0.0, 0.2614], ["H", 0.6667, 0.1667, 0.2614], ["H", 0.8333, 0.5, 0.2614], ["H", 0.0, 0.8333, 0.2614], ["H", 0.0, 0.3333, 0.2614], ["Y", 0.9733, 0.6814, 0.932], ["Y", 0.0747, 0.3019, 0.7349], ["O", 0.6521, 0.3171, 0.6452], ["O", 0.8906, 0.3419, 0.722], ["Y", 0.7622, 0.2555, 0.9317], ["O", 0.5023, 0.5012, 0.6453], ["O", 0.6491, 0.4233, 0.6995], ["O", 0.2672, 0.9844, 0.6963], ["Y", 0.5146, 0.3551, 0.9347], ["Y", 0.1907, 0.6311, 0.6719], ["Y", 0.0736, 0.9067, 0.8665], ["O", 0.1909, 0.8381, 0.7512], ["Y", 0.5064, 0.4171, 0.7386], ["Al", 0.5604, 0.4131, 0.8198], ["Y", 0.4341, 0.9325, 0.7366], ["O", 0.0095, 0.0139, 0.9661], ["O", 0.8405, 0.5317, 0.7626], ["O", 0.6948, 0.007, 0.8481], ["Y", 0.6626, 0.6256, 0.6777], ["O", 0.5884, 0.2894, 0.7954], ["O", 0.9262, 0.357, 0.8357], ["O", 0.6533, 0.8257, 0.964], ["O", 0.4499, 0.2792, 0.8467], ["O", 0.5398, 0.5167, 0.902], ["Y", 0.8338, 0.4096, 0.6788], ["O", 0.3323, 0.2305, 0.9008], ["O", 0.31, 0.9845, 0.8753], ["O", 0.7607, 0.8578, 0.7875], ["O", 0.4203, 0.9845, 0.7919], ["O", 0.5132, 0.0171, 0.9628], ["O", 0.6713, 0.343, 0.9639], ["O", 0.0202, 0.844, 0.808], ["Y", 0.6789, 0.6546, 0.8694], ["O", 0.1818, 0.3508, 0.645], ["O", 0.4839, 0.8882, 0.9027], ["O", 0.4451, 0.7489, 0.7594], ["O", 0.5015, 0.999, 0.6472], ["O", 0.4933, 0.5093, 0.9634], ["O", 0.9877, 0.5031, 0.9621], ["Y", 0.804, 0.67, 0.7919], ["O", 0.4976, 0.5423, 0.8377], ["Y", 0.7405, 0.8964, 0.7385], ["Al", 0.3783, 0.6203, 0.7287], ["Y", 0.3213, 0.3942, 0.8694], ["O", 0.1881, 0.5316, 0.7161], ["O", 0.6626, 0.0443, 0.7594], ["O", 0.0017, 0.6362, 0.6948], ["Y", 0.7594, 0.2824, 0.7636], ["O", 0.0744, 0.1777, 0.6943], ["O", 0.002, 0.4935, 0.6438], ["Y", 0.1592, 0.17, 0.9326], ["Y", 0.1384, 0.492, 0.9274], ["O", 0.1131, 0.7115, 0.8468], ["O", 0.8366, 0.1896, 0.6454], ["Y", 0.8337, 0.9588, 0.9361], ["O", 0.1949, 0.3889, 0.8251], ["O", 0.9213, 0.4395, 0.9045], ["O", 0.5491, 0.631, 0.7186], ["Y", 0.9411, 0.1953, 0.8644], ["Y", 0.2005, 0.0658, 0.7331], ["Al", 0.5222, 0.8643, 0.6685], ["Y", 0.3104, 0.7547, 0.8706], ["O", 0.8894, 0.693, 0.8851], ["O", 0.1356, 0.5677, 0.7868], ["O", 0.6856, 0.8203, 0.8982], ["O", 0.7955, 0.1023, 0.9036], ["O", 0.9915, 0.0542, 0.7482], ["O", 0.8428, 0.6695, 0.6458], ["Y", 0.4972, 0.6736, 0.9304], ["O", 0.0277, 0.0692, 0.8456], ["O", 0.1101, 0.2988, 0.8983], ["O", 0.1583, 0.8382, 0.963], ["O", 0.3454, 0.2807, 0.7012], ["O", 0.6615, 0.84, 0.6469], ["O", 0.3159, 0.1815, 0.6455], ["Y", 0.0237, 0.0461, 0.7972], ["O", 0.8383, 0.1521, 0.9633], ["O", 0.176, 0.7222, 0.9111], ["O", 0.0082, 0.9965, 0.6442], ["Al", 0.4259, 0.1454, 0.7828], ["O", 0.4654, 0.1668, 0.7423], ["Y", 0.8611, 0.0384, 0.6728], ["O", 0.9592, 0.2713, 0.7795], ["Al", 0.054, 0.4024, 0.8072], ["O", 0.165, 0.3435, 0.9619], ["O", 0.7438, 0.538, 0.833], ["O", 0.3934, 0.7541, 0.824], ["Al", 0.4307, 0.1725, 0.8776], ["O", 0.3754, 0.7001, 0.6434], ["Y", 0.4684, 0.1859, 0.6787], ["Y", 0.037, 0.8426, 0.675], ["O", 0.0225, 0.9631, 0.9097], ["O", 0.3356, 0.1703, 0.9617], ["Y", 0.3776, 0.5624, 0.7975], ["O", 0.8463, 0.8421, 0.699], ["O", 0.2561, 0.1346, 0.7813], ["O", 0.5609, 0.5138, 0.785], ["O", 0.3243, 0.5799, 0.894], ["Al", 0.6498, 0.9578, 0.8852], ["Y", 0.2076, 0.7943, 0.8016], ["Y", 0.3426, 0.9398, 0.9312], ["O", 0.3248, 0.663, 0.9609], ["Al", 0.2277, 0.2552, 0.6702], ["O", 0.6563, 0.9754, 0.6979], ["Y", 0.0464, 0.6068, 0.7407], ["Y", 0.5938, 0.9282, 0.8043], ["O", 0.572, 0.2159, 0.9035], ["Y", 0.9143, 0.5256, 0.8606], ["O", 0.3954, 0.7703, 0.6991], ["O", 0.1709, 0.8088, 0.6439], ["O", 0.3137, 0.4455, 0.7514], ["O", 0.8242, 0.6812, 0.9634]]}, "structure_after_r2scan": {"lattice_angstrom": [[9.228, 5.328, 0.0], [-9.228, 5.328, 0.0], [0.0, 0.0, 45.028]], "sites_fractional": [["Si", 0.0016, 0.4971, 0.6078], ["Si", 0.1683, 0.8271, 0.6083], ["Si", 0.0024, 0.9973, 0.608], ["Si", 0.1687, 0.3346, 0.6092], ["Si", 0.342, 0.6703, 0.6075], ["Si", 0.3292, 0.1664, 0.6084], ["Si", 0.4993, 0.4982, 0.6096], ["Si", 0.6664, 0.8321, 0.609], ["Si", 0.5011, 0.999, 0.61], ["Si", 0.6627, 0.3283, 0.6089], ["Si", 0.8347, 0.6643, 0.609], ["Si", 0.8345, 0.1718, 0.6097], ["C", 0.17, 0.6636, 0.5942], ["C", 0.3341, 0.9998, 0.5961], ["C", 0.1655, 0.1664, 0.5944], ["C", 0.335, 0.5001, 0.5948], ["C", 0.5045, 0.8369, 0.5941], ["C", 0.4982, 0.3314, 0.595], ["C", 0.6678, 0.6661, 0.5956], ["C", 0.8344, 0.0008, 0.5963], ["C", 0.6658, 0.1646, 0.595], ["C", 0.8324, 0.4968, 0.5953], ["C", 0.0017, 0.8304, 0.5947], ["C", 0.0017, 0.332, 0.5945], ["Si", 0.1672, 0.6657, 0.5525], ["Si", 0.3338, 0.0002, 0.5532], ["Si", 0.1664, 0.1669, 0.5526], ["Si", 0.3334, 0.4998, 0.5529], ["Si", 0.5012, 0.8345, 0.5525], ["Si", 0.4995, 0.333, 0.553], ["Si", 0.6667, 0.6666, 0.5532], ["Si", 0.8332, 0.0003, 0.5533], ["Si", 0.6663, 0.1659, 0.553], ["Si", 0.8328, 0.4992, 0.553], ["Si", 0.0002, 0.8326, 0.5528], ["Si", 0.0004, 0.3328, 0.5527], ["C", 0.1667, 0.5, 0.5388], ["C", 0.3333, 0.8333, 0.5388], ["C", 0.1667, 1.0, 0.5388], ["C", 0.3333, 0.3333, 0.5388], ["C", 0.5, 0.6667, 0.5388], ["C", 0.5, 0.1667, 0.5388], ["C", 0.6667, 0.5, 0.5388], ["C", 0.8333, 0.8333, 0.5388], ["C", 0.6667, 1.0, 0.5388], ["C", 0.8333, 0.3333, 0.5388], ["C", 0.0, 0.6667, 0.5388], ["C", 0.0, 0.1667, 0.5388], ["Si", 0.1667, 0.5, 0.4968], ["Si", 0.3333, 0.8333, 0.4968], ["Si", 0.1667, 1.0, 0.4968], ["Si", 0.3333, 0.3333, 0.4968], ["Si", 0.5, 0.6667, 0.4968], ["Si", 0.5, 0.1667, 0.4968], ["Si", 0.6667, 0.5, 0.4968], ["Si", 0.8333, 0.8333, 0.4968], ["Si", 0.6667, 1.0, 0.4968], ["Si", 0.8333, 0.3333, 0.4968], ["Si", 0.0, 0.6667, 0.4968], ["Si", 0.0, 0.1667, 0.4968], ["C", 0.1667, 0.6667, 0.4828], ["C", 0.3333, 0.0, 0.4828], ["C", 0.1667, 0.1667, 0.4828], ["C", 0.3333, 0.5, 0.4828], ["C", 0.5, 0.8333, 0.4828], ["C", 0.5, 0.3333, 0.4828], ["C", 0.6667, 0.6667, 0.4828], ["C", 0.8333, 0.0, 0.4828], ["C", 0.6667, 0.1667, 0.4828], ["C", 0.8333, 0.5, 0.4828], ["C", 0.0, 0.8333, 0.4828], ["C", 0.0, 0.3333, 0.4828], ["Si", 0.1667, 0.6667, 0.4408], ["Si", 0.3333, 0.0, 0.4408], ["Si", 0.1667, 0.1667, 0.4408], ["Si", 0.3333, 0.5, 0.4408], ["Si", 0.5, 0.8333, 0.4408], ["Si", 0.5, 0.3333, 0.4408], ["Si", 0.6667, 0.6667, 0.4408], ["Si", 0.8333, 0.0, 0.4408], ["Si", 0.6667, 0.1667, 0.4408], ["Si", 0.8333, 0.5, 0.4408], ["Si", 0.0, 0.8333, 0.4408], ["Si", 0.0, 0.3333, 0.4408], ["C", 1.0, 0.5, 0.427], ["C", 0.1667, 0.8333, 0.427], ["C", 0.0, 0.0, 0.427], ["C", 0.1667, 0.3333, 0.427], ["C", 0.3333, 0.6667, 0.427], ["C", 0.3333, 0.1667, 0.427], ["C", 0.5, 0.5, 0.427], ["C", 0.6667, 0.8333, 0.427], ["C", 0.5, 1.0, 0.427], ["C", 0.6667, 0.3333, 0.427], ["C", 0.8333, 0.6667, 0.427], ["C", 0.8333, 0.1667, 0.427], ["Si", 1.0, 0.5, 0.3849], ["Si", 0.1667, 0.8333, 0.3849], ["Si", 0.0, 0.0, 0.3849], ["Si", 0.1667, 0.3333, 0.3849], ["Si", 0.3333, 0.6667, 0.3849], ["Si", 0.3333, 0.1667, 0.3849], ["Si", 0.5, 0.5, 0.3849], ["Si", 0.6667, 0.8333, 0.3849], ["Si", 0.5, 1.0, 0.3849], ["Si", 0.6667, 0.3333, 0.3849], ["Si", 0.8333, 0.6667, 0.3849], ["Si", 0.8333, 0.1667, 0.3849], ["C", 0.1667, 0.6667, 0.3709], ["C", 0.3333, 0.0, 0.3709], ["C", 0.1667, 0.1667, 0.3709], ["C", 0.3333, 0.5, 0.3709], ["C", 0.5, 0.8333, 0.3709], ["C", 0.5, 0.3333, 0.3709], ["C", 0.6667, 0.6667, 0.3709], ["C", 0.8333, 0.0, 0.3709], ["C", 0.6667, 0.1667, 0.3709], ["C", 0.8333, 0.5, 0.3709], ["C", 0.0, 0.8333, 0.3709], ["C", 0.0, 0.3333, 0.3709], ["H", 0.1667, 0.6667, 0.3472], ["H", 0.3333, 0.0, 0.3472], ["H", 0.1667, 0.1667, 0.3472], ["H", 0.3333, 0.5, 0.3472], ["H", 0.5, 0.8333, 0.3472], ["H", 0.5, 0.3333, 0.3472], ["H", 0.6667, 0.6667, 0.3472], ["H", 0.8333, 0.0, 0.3472], ["H", 0.6667, 0.1667, 0.3472], ["H", 0.8333, 0.5, 0.3472], ["H", 0.0, 0.8333, 0.3472], ["H", 0.0, 0.3333, 0.3472], ["Si", 0.9968, 0.5019, 0.9988], ["Si", 0.1643, 0.834, 0.9999], ["Si", 0.0005, 0.0008, 0.0027], ["Si", 0.1659, 0.3351, 0.9987], ["Si", 0.3289, 0.6663, 0.9981], ["Si", 0.3318, 0.1656, 0.9998], ["Si", 0.4973, 0.5002, 0.0], ["Si", 0.6586, 0.8288, 0.0009], ["Si", 0.5027, 0.0036, 0.9991], ["Si", 0.669, 0.3357, 0.0], ["Si", 0.8291, 0.6716, 0.9998], ["Si", 0.8348, 0.162, 0.9998], ["C", 0.1644, 0.6667, 0.0131], ["C", 0.3334, 0.0005, 0.0132], ["C", 0.168, 0.1702, 0.0141], ["C", 0.3312, 0.5011, 0.0131], ["C", 0.4951, 0.8334, 0.0133], ["C", 0.4995, 0.3331, 0.0131], ["C", 0.6621, 0.6653, 0.0145], ["C", 0.8295, 0.9955, 0.0146], ["C", 0.6694, 0.1684, 0.0134], ["C", 0.8323, 0.5039, 0.0133], ["C", 0.9991, 0.8332, 0.0147], ["C", 0.9989, 0.3342, 0.0127], ["Si", 0.1664, 0.6665, 0.0554], ["Si", 0.3333, 0.9999, 0.0555], ["Si", 0.1675, 0.168, 0.0559], ["Si", 0.3327, 0.5003, 0.0554], ["Si", 0.4985, 0.833, 0.0555], ["Si", 0.4999, 0.3332, 0.0556], ["Si", 0.6658, 0.6662, 0.0561], ["Si", 0.832, 0.9988, 0.0562], ["Si", 0.6673, 0.1669, 0.0556], ["Si", 0.8333, 0.5008, 0.0555], ["Si", 0.9998, 0.8327, 0.0562], ["Si", 0.9999, 0.3337, 0.0553], ["C", 0.1667, 0.5, 0.0698], ["C", 0.3333, 0.8333, 0.0698], ["C", 0.1667, 1.0, 0.0698], ["C", 0.3333, 0.3333, 0.0698], ["C", 0.5, 0.6667, 0.0698], ["C", 0.5, 0.1667, 0.0698], ["C", 0.6667, 0.5, 0.0698], ["C", 0.8333, 0.8333, 0.0698], ["C", 0.6667, 1.0, 0.0698], ["C", 0.8333, 0.3333, 0.0698], ["C", 0.0, 0.6667, 0.0698], ["C", 0.0, 0.1667, 0.0698], ["Si", 0.1667, 0.5, 0.1118], ["Si", 0.3333, 0.8333, 0.1118], ["Si", 0.1667, 1.0, 0.1118], ["Si", 0.3333, 0.3333, 0.1118], ["Si", 0.5, 0.6667, 0.1118], ["Si", 0.5, 0.1667, 0.1118], ["Si", 0.6667, 0.5, 0.1118], ["Si", 0.8333, 0.8333, 0.1118], ["Si", 0.6667, 1.0, 0.1118], ["Si", 0.8333, 0.3333, 0.1118], ["Si", 0.0, 0.6667, 0.1118], ["Si", 0.0, 0.1667, 0.1118], ["C", 0.1667, 0.6667, 0.1258], ["C", 0.3333, 0.0, 0.1258], ["C", 0.1667, 0.1667, 0.1258], ["C", 0.3333, 0.5, 0.1258], ["C", 0.5, 0.8333, 0.1258], ["C", 0.5, 0.3333, 0.1258], ["C", 0.6667, 0.6667, 0.1258], ["C", 0.8333, 0.0, 0.1258], ["C", 0.6667, 0.1667, 0.1258], ["C", 0.8333, 0.5, 0.1258], ["C", 0.0, 0.8333, 0.1258], ["C", 0.0, 0.3333, 0.1258], ["Si", 0.1667, 0.6667, 0.1678], ["Si", 0.3333, 0.0, 0.1678], ["Si", 0.1667, 0.1667, 0.1678], ["Si", 0.3333, 0.5, 0.1678], ["Si", 0.5, 0.8333, 0.1678], ["Si", 0.5, 0.3333, 0.1678], ["Si", 0.6667, 0.6667, 0.1678], ["Si", 0.8333, 0.0, 0.1678], ["Si", 0.6667, 0.1667, 0.1678], ["Si", 0.8333, 0.5, 0.1678], ["Si", 0.0, 0.8333, 0.1678], ["Si", 0.0, 0.3333, 0.1678], ["C", 1.0, 0.5, 0.1816], ["C", 0.1667, 0.8333, 0.1816], ["C", 0.0, 0.0, 0.1816], ["C", 0.1667, 0.3333, 0.1816], ["C", 0.3333, 0.6667, 0.1816], ["C", 0.3333, 0.1667, 0.1816], ["C", 0.5, 0.5, 0.1816], ["C", 0.6667, 0.8333, 0.1816], ["C", 0.5, 1.0, 0.1816], ["C", 0.6667, 0.3333, 0.1816], ["C", 0.8333, 0.6667, 0.1816], ["C", 0.8333, 0.1667, 0.1816], ["Si", 1.0, 0.5, 0.2237], ["Si", 0.1667, 0.8333, 0.2237], ["Si", 0.0, 0.0, 0.2237], ["Si", 0.1667, 0.3333, 0.2237], ["Si", 0.3333, 0.6667, 0.2237], ["Si", 0.3333, 0.1667, 0.2237], ["Si", 0.5, 0.5, 0.2237], ["Si", 0.6667, 0.8333, 0.2237], ["Si", 0.5, 1.0, 0.2237], ["Si", 0.6667, 0.3333, 0.2237], ["Si", 0.8333, 0.6667, 0.2237], ["Si", 0.8333, 0.1667, 0.2237], ["C", 0.1667, 0.6667, 0.2377], ["C", 0.3333, 0.0, 0.2377], ["C", 0.1667, 0.1667, 0.2377], ["C", 0.3333, 0.5, 0.2377], ["C", 0.5, 0.8333, 0.2377], ["C", 0.5, 0.3333, 0.2377], ["C", 0.6667, 0.6667, 0.2377], ["C", 0.8333, 0.0, 0.2377], ["C", 0.6667, 0.1667, 0.2377], ["C", 0.8333, 0.5, 0.2377], ["C", 0.0, 0.8333, 0.2377], ["C", 0.0, 0.3333, 0.2377], ["H", 0.1667, 0.6667, 0.2614], ["H", 0.3333, 0.0, 0.2614], ["H", 0.1667, 0.1667, 0.2614], ["H", 0.3333, 0.5, 0.2614], ["H", 0.5, 0.8333, 0.2614], ["H", 0.5, 0.3333, 0.2614], ["H", 0.6667, 0.6667, 0.2614], ["H", 0.8333, 0.0, 0.2614], ["H", 0.6667, 0.1667, 0.2614], ["H", 0.8333, 0.5, 0.2614], ["H", 0.0, 0.8333, 0.2614], ["H", 0.0, 0.3333, 0.2614], ["Y", 0.9741, 0.6843, 0.933], ["Y", 0.0675, 0.2821, 0.7354], ["O", 0.6498, 0.3129, 0.6452], ["O", 0.8851, 0.3211, 0.7222], ["Y", 0.7387, 0.2165, 0.9322], ["O", 0.499, 0.4963, 0.6455], ["O", 0.6451, 0.3994, 0.7001], ["O", 0.2637, 0.9625, 0.6976], ["Y", 0.5068, 0.3362, 0.935], ["Y", 0.1888, 0.6312, 0.6729], ["Y", 0.0618, 0.8755, 0.867], ["O", 0.1791, 0.8092, 0.7515], ["Y", 0.5023, 0.3946, 0.7385], ["Al", 0.5499, 0.3851, 0.8201], ["Y", 0.4201, 0.9077, 0.7372], ["O", 0.006, 0.0073, 0.9669], ["O", 0.8232, 0.5038, 0.7623], ["O", 0.679, 0.9693, 0.8486], ["Y", 0.6591, 0.6038, 0.678], ["O", 0.5799, 0.2595, 0.797], ["O", 0.913, 0.3292, 0.8359], ["O", 0.6424, 0.815, 0.9643], ["O", 0.4393, 0.2543, 0.8473], ["O", 0.524, 0.4901, 0.9014], ["Y", 0.8324, 0.3878, 0.6777], ["O", 0.3202, 0.2042, 0.9008], ["O", 0.2999, 0.9564, 0.8744], ["O", 0.7482, 0.8293, 0.7869], ["O", 0.4067, 0.956, 0.7921], ["O", 0.5131, 0.0158, 0.9627], ["O", 0.6738, 0.3379, 0.9631], ["O", 0.0072, 0.8152, 0.8079], ["Y", 0.6665, 0.6278, 0.8693], ["O", 0.1764, 0.3355, 0.6457], ["O", 0.4755, 0.8575, 0.9033], ["O", 0.431, 0.722, 0.7599], ["O", 0.4995, 0.9912, 0.6475], ["O", 0.4944, 0.4986, 0.9634], ["O", 0.9913, 0.5073, 0.9622], ["Y", 0.7903, 0.6425, 0.792], ["O", 0.4848, 0.5159, 0.8376], ["Y", 0.7316, 0.8753, 0.7381], ["Al", 0.3716, 0.598, 0.7286], ["Y", 0.3102, 0.369, 0.8698], ["O", 0.1816, 0.5157, 0.7161], ["O", 0.6495, 0.0174, 0.7596], ["O", 0.9901, 0.6202, 0.695], ["Y", 0.7473, 0.2549, 0.7636], ["O", 0.0711, 0.1573, 0.6953], ["O", 0.0051, 0.4905, 0.644], ["Y", 0.152, 0.1514, 0.9332], ["Y", 0.121, 0.469, 0.9275], ["O", 0.0991, 0.6825, 0.8471], ["O", 0.8351, 0.1858, 0.6461], ["Y", 0.8279, 0.926, 0.9372], ["O", 0.1803, 0.3585, 0.8247], ["O", 0.9044, 0.394, 0.9037], ["O", 0.5448, 0.6099, 0.7195], ["Y", 0.9283, 0.1699, 0.8653], ["Y", 0.1956, 0.0494, 0.7332], ["Al", 0.5189, 0.852, 0.6681], ["Y", 0.2998, 0.7298, 0.8705], ["O", 0.8747, 0.6633, 0.8858], ["O", 0.1173, 0.5357, 0.7864], ["O", 0.6777, 0.7901, 0.8994], ["O", 0.7855, 0.0687, 0.9045], ["O", 0.9829, 0.0305, 0.7487], ["O", 0.8389, 0.6648, 0.6457], ["Y", 0.4845, 0.6532, 0.9308], ["O", 0.0073, 0.034, 0.8468], ["O", 0.0993, 0.2708, 0.8983], ["O", 0.1613, 0.8358, 0.9634], ["O", 0.3412, 0.2602, 0.7011], ["O", 0.6592, 0.8346, 0.6466], ["O", 0.3139, 0.1697, 0.6455], ["Y", 0.0118, 0.018, 0.7977], ["O", 0.839, 0.1427, 0.9636], ["O", 0.1649, 0.7002, 0.9107], ["O", 0.0072, 0.9913, 0.6446], ["Al", 0.4158, 0.1195, 0.7838], ["O", 0.4572, 0.1445, 0.7436], ["Y", 0.8552, 0.0272, 0.6725], ["O", 0.9445, 0.2415, 0.7796], ["Al", 0.0385, 0.3722, 0.8073], ["O", 0.1661, 0.3357, 0.9617], ["O", 0.7324, 0.5118, 0.8334], ["O", 0.3777, 0.7227, 0.8236], ["Al", 0.4159, 0.1443, 0.8778], ["O", 0.37, 0.6947, 0.6436], ["Y", 0.4649, 0.1675, 0.6779], ["Y", 0.0277, 0.8301, 0.6749], ["O", 0.023, 0.9259, 0.9125], ["O", 0.3312, 0.1656, 0.9626], ["Y", 0.3635, 0.5313, 0.7973], ["O", 0.8361, 0.8263, 0.6985], ["O", 0.2457, 0.1088, 0.782], ["O", 0.5465, 0.4812, 0.7855], ["O", 0.3085, 0.5534, 0.8944], ["Al", 0.6415, 0.9254, 0.8858], ["Y", 0.1944, 0.7632, 0.8014], ["Y", 0.3408, 0.9187, 0.931], ["O", 0.3232, 0.6613, 0.9611], ["Al", 0.2219, 0.2377, 0.6702], ["O", 0.6521, 0.9643, 0.6978], ["Y", 0.0306, 0.5799, 0.7404], ["Y", 0.5795, 0.8977, 0.804], ["O", 0.5489, 0.1777, 0.905], ["Y", 0.9005, 0.496, 0.8618], ["O", 0.3971, 0.7524, 0.6995], ["O", 0.1667, 0.8055, 0.6441], ["O", 0.3049, 0.4207, 0.7506], ["O", 0.8252, 0.6897, 0.9637]]}, "definitions": "The barrier for holes is the channel's valence edge less the insulator's, and that for electrons is the insulator's conduction edge less the channel's. By our own rule, the glass's valence edge passes over one filled level for every 20 anions, which in oxides usually puts it 0.2 to 0.7 eV under the highest, and with nitrogen can put it further. Its conduction edge passes over up to as many empty levels that are spread over fewer than ten atoms.", "run_times": ["r²SCAN and HSE06 on the channel's crystal (8 atoms): 8 s on 16 vCPUs (Intel Xeon).", "melt, quench and vibrations of the glass with PET-MAD, 6 runs (100 atoms): 1,628 to 1,835 s each on 4 vCPUs (AMD EPYC, Intel Xeon).", "r²SCAN relaxation of the glass in the DFT code, 6 runs (100 atoms): 88 to 340 s each on 16 vCPUs (AMD EPYC, Intel Xeon).", "levels of the glass in the DFT code, once with HSE06 and twice with dielectric-dependent PBE0, 6 runs (100 atoms): 212 to 380 s each on 16 vCPUs (AMD EPYC, Intel Xeon).", "melt and quench of the insulator on the channel with PET-MAD, 10 runs (280 atoms): 792 to 1,312 s each on 16 vCPUs (AMD EPYC, Intel Xeon).", "r²SCAN relaxation of the stack in the DFT code, 10 runs (376 atoms): 216 to 580 s each on 16 vCPUs (AMD EPYC, Intel Xeon)."]}